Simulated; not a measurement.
{"property": "binding energies and charge levels of a defect pair", "host": "silicon", "formula": "Si", "space_group": "Fd-3m", "defect": "Sn on a site of Si next to an interstitial N", "symbol": "Sn_Si–N_i", "method": "The defects' values and the gaps are calculated by DFT, and not measured. The main ones are the hybrid HSE06's, with r²SCAN's beside them where those were obtained. The program is the DFT code, a plane-wave PAW code, at 420 eV, with one mean-value k-point in each supercell. In every functional the cell is held at r²SCAN's lattice, and the host's sites and the distances between them are r²SCAN's. At each charge r²SCAN relaxed many starts in the small cell (sites, bonds made or broken, spins and random moves), and the best of those in the main cell. HSE06 then relaxed the best few at the charges that might be stable, with further starts where a carrier might settle on one atom. In the main cell the lowest states' energies add r²SCAN's change from that k-point to a 2×2×2 mesh. Charged cells have Kumagai and Oba's correction (Phys. Rev. B 89, 195205), by our own code, with the static permittivity. Band edges are the perfect crystal's in the same functional, a hybrid's from a coarse mesh plus r²SCAN's change to a fine one, and they aren't shifted to the measured gap. As a check of the size, r²SCAN's lowest structures were relaxed again in the large cell. There is no spin–orbit coupling, dispersion term or vibrational energy. Each run's spin is collinear and fixed. Open shells with no net spin were tried only on dangling bonds in a covalent crystal, or where some moments had turned over by themselves. Holes on separate anions were mostly tried only with parallel spins, so their net spin is undecided.", "known_error": "Against 60 measured levels of pairs, most of them in Si and none a deep one in an oxide, this method's HSE06 missed by 0.09 eV on average and by at most 0.42, so close levels or spins may be in the wrong order, and 14 of the 60 came out metastable or at or beyond a band's edge. Against 18 measured binding energies HSE06 missed by 0.21 eV on average and by at most 0.74, nearly always binding too strongly. Other functionals' values weren't checked against measurements. Levels in wide-gap oxides and nitrides are probably less sure, since they move with the share of exact exchange. The large cell moved about 95% of r²SCAN's levels and bindings by 0.09 eV or less, though it tends to move a layered host's further. Searching 61 defects again, with three times the random moves, found a lower state in HSE06 for 5 of them, by 0.2 to 0.5 eV, and at 7 of 183 stable charges.", "definitions": "The two parts are nearest neighbours of their kinds of site, and an interstitial lies beside its partner or on an atom beside it. A binding energy is the separate parts' energy less the pair's, so it's positive where they attract. At a fixed charge the parts share it in the cheapest way that their counted states allow, which may leave a hole (h⁺) or an electron (e⁻) to the crystal. At a given Fermi level each has its own stable charge, and electrons come and go at that level. A neutral defect is the lowest of its neutral state and its charged ones with their carriers given to the crystal, at the band's edge or self-trapped. Each charge has the lowest sites, shape and spin that were found for it, so a level may join states on unlike sites. Levels are thermodynamic. Stable charges, structures and unlabelled values are HSE06's. A level at or just beyond an edge is of a localised state, and may lie inside the real gap, above all where HSE06's is too narrow. Another functional's values are for the same charges, from its own valence band, and may lie outside its own gap. They're left out where no such state was obtained in it, or its lowest isn't counted. A state isn't counted if a carrier has over 30% of its weight spread on the far half of the atoms, so shallow, hydrogen-like levels are missing, and such a donor or acceptor shows as charged across the gap. Nor is one in which the host breaks down at an extreme charge, by joining its anions with more holes than the parts bring or by further atoms leaving their sites, though most that have a milder charge's shape do count, as do most pairs with v_O at +2. Such states weren't searched in full. A state's energy is its cell's less the perfect cell's, with its electrons exchanged at the valence band's top and no reservoir for its atoms. Its nearest atoms are in Å from its middle. An atom's moment is the spin in its share of the cell, which can be a neighbour's dangling bond's. A small v is a vacancy.", "notes_with_values_in_HSE06_unless_they_name_another_method": [], "band_gap_eV": {"HSE06": 1.14, "r2SCAN": 0.77}, "binding_energies": {"at_fixed_charge": [{"reaction": "Sn_Si(0) + N_i(+1) → Sn_Si–N_i(+1)", "binding_eV": {"HSE06": 0.52, "r2SCAN": 0.53, "r2SCAN_in_the_large_cell": 0.53}}, {"reaction": "Sn_Si(0) + N_i(0) → Sn_Si–N_i(0)", "binding_eV": {"HSE06": 0.4, "r2SCAN": 0.4, "r2SCAN_in_the_large_cell": 0.4}}, {"reaction": "Sn_Si(0) + N_i(-1) → Sn_Si–N_i(-1)", "binding_eV": {"HSE06": 0.21, "r2SCAN": 0.17, "r2SCAN_in_the_large_cell": 0.17}}], "by_fermi_level_in_HSE06": [{"fermi_level": "the valence band's top", "reaction": "Sn_Si(0) + N_i(+1) → Sn_Si–N_i(+1)", "binding_eV": {"HSE06": 0.52}}, {"fermi_level": "mid-gap", "reaction": "Sn_Si(0) + N_i(0) → Sn_Si–N_i(+1) + e⁻", "binding_eV": {"HSE06": 0.45}}, {"fermi_level": "the conduction band's bottom", "reaction": "Sn_Si(0) + N_i(-1) → Sn_Si–N_i(-1)", "binding_eV": {"HSE06": 0.21}}], "between_neutral_defects_in_HSE06": {"binding_eV": {"HSE06": 0.4}, "with_their_carriers_in_the_crystal": []}}, "stable_charges_in_HSE06": [1, 0, -1], "charge_transition_levels": [{"transition": "(+1/0)", "above_valence_band_eV": {"HSE06": 0.62, "r2SCAN": 0.36, "r2SCAN_in_the_large_cell": 0.37}, "below_conduction_band_in_HSE06_eV": 0.52}, {"transition": "(0/-1)", "above_valence_band_eV": {"HSE06": 1.05, "r2SCAN": 0.8, "r2SCAN_in_the_large_cell": 0.8}, "below_conduction_band_in_HSE06_eV": 0.09}], "parts_alone": {"Sn_Si": {"stable_charges_in_HSE06": [0], "charge_transition_levels": []}, "N_i": {"stable_charges_in_HSE06": [1, 0, -1], "charge_transition_levels": [{"transition": "(+1/0)", "above_valence_band_eV": {"HSE06": 0.5, "r2SCAN": 0.23, "r2SCAN_in_the_large_cell": 0.24}, "below_conduction_band_in_HSE06_eV": 0.65}, {"transition": "(0/-1)", "above_valence_band_eV": {"HSE06": 0.86, "r2SCAN": 0.58, "r2SCAN_in_the_large_cell": 0.57}, "below_conduction_band_in_HSE06_eV": 0.28}]}}, "states": [{"method": "HSE06, with r²SCAN's change to the finer mesh in its energy", "charge": 1, "stable_for_fermi_levels_eV": [0.0, 0.62], "net_spin_μB": 0, "structure": "One N lies between the sites, with 3 Si at 1.70 to 1.76 Å. One Sn lies 0.34 Å from a 4-fold site of Si, with 5 Si at 2.55 to 3.22 Å. Those two atoms are 3.82 Å apart.", "energy_eV": {"HSE06": -5774.842}, "of_which_Kumagai_Oba_correction_eV": 0.165, "nearest_atoms": ["N -1.29 1.29 -0.57", "Sn 1.29 -1.29 0.57", "Si -0.96 0.96 1.07", "Si -0.15 0.15 -1.24", "Si -2.48 2.48 -1.09", "Si 2.98 -0.03 2.00", "Si 0.03 -2.98 2.00", "Si 2.85 -2.85 -0.91", "Si -3.98 1.17 -2.30", "Si -1.17 3.98 -2.30"]}, {"method": "HSE06, with r²SCAN's change to the finer mesh in its energy", "charge": 0, "stable_for_fermi_levels_eV": [0.62, 1.05], "net_spin_μB": 1, "structure": "One N lies between the sites, with 3 Si at 1.73 to 1.75 Å. One Sn lies 0.34 Å from a 4-fold site of Si, with 5 Si at 2.55 to 3.22 Å. Those two atoms are 3.73 Å apart. Its largest moments, in μB, are 0.39 on Si.", "energy_eV": {"HSE06": -5774.219}, "of_which_Kumagai_Oba_correction_eV": 0, "nearest_atoms": ["N 1.27 -1.27 -0.52", "Sn -1.27 1.27 0.52", "Si 0.97 -0.96 1.16", "Si 2.45 -2.45 -1.05", "Si 0.13 -0.13 -1.21", "Si -0.01 2.92 2.00", "Si -2.92 0.02 2.00", "Si -2.86 2.86 -0.87", "Si 1.19 -3.98 -2.27", "Si 3.99 -1.19 -2.27"], "next_state_found": {"method": "HSE06, with r²SCAN's change to the finer mesh in its energy", "higher_by_eV": {"HSE06": 0.03}, "net_spin_μB": 1, "structure": "One N lies between the sites, with 3 Si at 1.72 to 1.76 Å. One Sn lies on a 4-fold site of Si, with 4 Si at 2.55 to 2.61 Å. Those two atoms are 3.81 Å apart. Its largest moments, in μB, are 0.45 on Si."}}, {"method": "HSE06, with r²SCAN's change to the finer mesh in its energy", "charge": -1, "stable_for_fermi_levels_eV": [1.05, 1.14], "net_spin_μB": 0, "structure": "One N lies between the sites, with 3 Si at 1.74 to 1.76 Å. One Sn lies 0.30 Å from a 4-fold site of Si, with 4 Si at 2.55 to 2.61 Å. Those two atoms are 3.84 Å apart. Of the host's other atoms, these have drawn apart: Si–Si from 2.36 to 3.10 Å.", "energy_eV": {"HSE06": -5773.168}, "of_which_Kumagai_Oba_correction_eV": 0.025, "nearest_atoms": ["N -1.31 1.31 -0.51", "Sn 1.31 -1.31 0.51", "Si -0.15 0.15 -1.08", "Si -2.45 2.45 -1.20", "Si -1.63 1.66 1.19", "Si 2.96 -0.06 1.99", "Si 0.06 -2.96 1.99", "Si 2.86 -2.86 -0.88", "Si -3.99 1.16 -2.34", "Si -1.16 4.00 -2.33", "Si -2.60 -0.24 2.09"], "next_state_found": {"method": "HSE06, with r²SCAN's change to the finer mesh in its energy", "higher_by_eV": {"HSE06": 0.11}, "net_spin_μB": 0, "structure": "One N lies between the sites, with 3 Si at 1.75 to 1.76 Å. One Sn lies 0.41 Å from a 4-fold site of Si, with 5 Si at 2.55 to 3.00 Å. Those two atoms are 3.61 Å apart. Of the host's other atoms, these have drawn apart: Si–Si from 2.36 to 3.11 Å."}}], "search": {"charges_tried": [-3, -2, -1, 0, 1, 2, 3], "r2SCAN_relaxations_in_the_small_cell": 464, "r2SCAN_relaxations_in_the_main_cell": 28, "HSE06_relaxations": 12}, "host_crystal": {"lattice": "relaxed in r²SCAN", "primitive_cell_Å": ["0.0000 2.7221 -2.7221", "-2.7221 -2.7221 0.0000", "0.0000 2.7221 2.7221"], "atoms_Å": ["Si -2.0415 0.6805 -2.0416", "Si -0.6805 2.0416 2.0416"], "static_permittivity_in_r2SCAN_xx_yy_zz": [11.7, 11.7, 11.7], "supercells": {"small": {"atoms": 64, "nearest_image_Å": 10.9}, "main": {"atoms": 216, "nearest_image_Å": 16.3, "matrix": [[-3, -6, -3], [-3, 0, 3], [-3, 0, -3]], "k_point": [0.23, -0.23, -0.25]}, "large": {"atoms": 512, "nearest_image_Å": 21.8}}}, "run_times": ["search of many r²SCAN relaxations, four at a time, in the small cell, 10 runs (64 to 65 atoms): 564 to 1,368 s each on 16 vCPUs (AMD EPYC).", "r²SCAN relaxation, in the main cell, 29 runs: 70 to 360 s each on 8 vCPUs (AMD EPYC, Intel Xeon).", "HSE06 band edges, in the primitive cell (2 atoms): 7 s on 32 vCPUs (AMD EPYC).", "r²SCAN band edges, in the primitive cell, 2 runs (2 atoms): 6 to 14 s each on 32 vCPUs (AMD EPYC).", "HSE06 relaxation, in the main cell, 13 runs: 7 to 20 s each on one H100.", "r²SCAN single point, in the main cell on 2×2×2 k-points, 14 runs: 87 to 270 s each on 16 vCPUs (AMD EPYC).", "r²SCAN single point, in the main cell, 6 runs: 61 to 152 s each on 8 vCPUs (AMD EPYC).", "r²SCAN relaxation, in the large cell: 113 s on 32 vCPUs (AMD EPYC).", "r²SCAN relaxation, in the large cell, 3 runs: 9 to 17 s each on one H100."]}